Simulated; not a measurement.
{"film": "amorphous In–Ga–Zn oxide (In:Ga:Zn = 2:1:2)", "defect": "one added H", "series": "Added H atoms in amorphous In–Ga–Zn oxide (In:Ga:Zn = 2:1:2), from site to site", "method": "Plane-wave PAW DFT in our DFT code, at the one k-point (¼, ¼, ¼) and at the film's own fixed lattice. r²SCAN found the structures, with the middle of a smooth cutoff at 330 eV in the searches and then at 540 eV. HSE06, DD-PBE0 and HISS are single points at those structures, at 510 eV. DD-PBE0 has 1/ε∞ = 0.265 of exact exchange, by the film's calculated ε∞, and HISS is a double range-separated hybrid. An even number of electrons was relaxed without spin, and then tested for a lower magnetic state in r²SCAN, but in the hybrids only at saddles with a narrow gap. \"HSE06, relaxed\" is no single point, but has each structure converged again in HSE06. At each charge DFT relaxed starting structures about the site, and for a full shell that stayed there a learned potential proposed more. The lowest form at the site was taken, which needn't be the lowest in the cell. Where hops were searched, it then settled, step by step, into any lower minimum that it reaches with its electrons kept, either over less than 0.2 eV or, if that minimum is no hop away, by a way no higher than its lowest hop. Values are for the settled form unless they say otherwise. H was searched throughout one sphere, of radius 3.5 Å about an O, so its forms lie at different places. At +1 it's a hydroxyl. At −1 it was searched as H⁻ on metal, and separately as a hydroxyl beside two electrons that metals trap within 4.2 Å of the H, and a level takes the lower of those in each method unless it says otherwise. That second search mostly began by drawing two metals together as the O between them made way. It had no learned potential, hops or settling, so how fast its form arises is unknown, and charge 0 wasn't started from it. A hop moves an O or H by over 1.5 Å to another site, or changes what an H is bonded to. It keeps any trapped electrons at every minimum and saddle on its way, and in r²SCAN has a barrier back of at least 0.15 eV. Its barrier is r²SCAN's highest saddle over the start, with no zero-point energy or correction for images. Where it has several, those within 0.1 eV of that one were tested too, and some lower ones, as where its prefactor is large. Its rate adds the waiting time over any of them that lengthens the wait by a quarter or more in some method. An untested one may still be the slowest. A rate is along that one way, and counts no time in any minimum but the start. A hop's end may fall further. A single hop may be undone, so these aren't the activation energies of diffusion. Climbing-image nudged elastic bands (NEBs) ran towards the likeliest neighbouring minima. A saddle was sought at each hump, and any that converged was relaxed down both sides, until saddles, or NEBs with no hump, joined the two ends, or a few rounds had run. The lowest hops found are given, with each sort of end in turn. Rates are from harmonic transition-state theory with quantum modes and no thermal expansion, times Skodje and Truhlar's tunnelling factor for a parabolic barrier. A prefactor is one saddle's rate divided by exp(−barrier/kT), so it includes the zero-point energy, which the barrier leaves out. Every method's rate has r²SCAN's prefactor, in which any other mode within 15 cm⁻¹ of zero counts as 15. The modes are the whole cell's, at the lower cutoff. Structures and charges are r²SCAN's. In, Ga and Zn count as bonded to O within 2.65, 2.35 and 2.5 Å, and to H within 2.45, 2.2 and 2.25. A bond to O is broken or made if it passes that by 0.15 Å on both sides. Coordinates are in Å from the O, the vacant site, the H or the middle of two H.", "film's_making": "The film is modelled by 7 cubic, periodic and stoichiometric cells of 161 atoms, with no surface and no hydrogen of their own. A learned potential cooled each from a melt, at 10 K/ps from 1,900 to 700 K, at no pressure. 1 more of this film's cells was dropped for beginning to crystallise. r²SCAN relaxed the cells to zero pressure, though a cube keeps a shear stress of about 1 GPa, and aged them: it put a vacancy (neutral, and +2) or a proton at each O, or a hydride beside each metal atom, relaxed, undid that and relaxed again, and kept any form that was over 0.04 eV lower with no O–O or metal–metal bond. A wider search can still find lower ones. A sputtered or ALD film isn't made so, and its structure may differ.", "known_errors": "At 34 sites r²SCAN's search was repeated with twice the effort and another seed. Of their 50 lowest barriers, 37 stayed within 0.05 eV. The rest moved by a median of 24%, and three several-fold, mostly as the defect began in another form. At the full cutoff and with opposite finite differences, 12 hops' r²SCAN prefactors moved by 0.08 of a decade (root mean square; 20%), but the harmonic approximation itself wasn't tested. Converged again in cells eight times as large, in r²SCAN at the lower cutoff, 61 barriers moved by 0.10 eV (root mean square; 12% of their mean), and most where the defect rearranges the film widely. Nine more had saddles whose filled level lay over r²SCAN's conduction edge or within 0.3 eV of it, and at least four of those ionised. Even with their electrons kept at the defect, the nine fell by 25% on average (17% in HSE06 at those structures), and two by over 75%. At the same structures, 31 r²SCAN barriers differed in VASP by 0.05 eV (root mean square; 6%). Against the RPA at the same structures, 36 barriers of defects with H were on average 12% lower in r²SCAN, and 7 to 8% in HSE06 and DD-PBE0, while HISS's scattered by 12%. For 24 of bare vacancies, the root mean square difference was 5% in HSE06 and DD-PBE0, 10% in r²SCAN and 14% in HISS. ", "lab_check": "We found no measurement of single hops in a film, or of H⁻'s, so only H⁺'s long-range diffusion was tested. For H⁺ in crystalline In₂O₃, HSE06's diffusivity at 450 °C was 6 times the measured one, within our bar of 30 times, but its activation energy was 44% (0.21 eV) too high, which misses our bar of 25%. In amorphous InGaZnO₄, HSE06's diffusivity (a geometric mean of eight cells) was off from four measured ones by a factor of 12 (from the logarithms' root mean square), within the bar of 30, being about 12 times too low at 100 °C and 19 times too high at 400. Its activation energy was 54% (0.44 eV) over the slope through those four, which misses the bar of 25%, and the other methods' were 46 to 68% over. The search was widened after the first comparison, in which HSE06 had a factor of 14 and 61%. The four are from one study, by way of a later paper's figure, of films rich in H whose ratio we took to be 1:1:1, and don't lie on one line: deuterium's slope up to 200 °C is 0.89 eV, and H's from 300 °C is 1.29. In crystalline ZnO, where we set no bar as measured slopes disagree, HSE06's diffusivity at 300 °C was about 85 times two measured ones, which traps may lower. Models of films' anneals and transistors' drift that were built on like calculations have missed their tests against measurements.", "cell": {"atoms": "In28 Ga14 Zn28 O91", "side_Å": 12.69, "film's_density_g/cm³": 6.03}, "site": "cell 7, site 113, an O that was chosen at random, apart from its cell's others", "charges": [{"charge": "+1", "start": {"hydrogen_is": "a hydroxyl", "hydrogen": [{"nearest_O_Å": 0.975, "next_O_Å": 2.15, "between_those_O_Å": 2.99, "nearest_O's_metals": "Ga at 1.86 Å (4 O), Zn at 2.00 Å (4 O)", "Bader_charge_e": 0.61}]}, "search": "16 relaxations at neighbouring places, 32 NEBs and 33 saddles, after pooling with another search in this cell", "hops": [{"hop": "the proton moves to another O", "saddles_on_the_way": 2, "H_moves_Å": [2.04], "film's_change": {"furthest_move": "Zn by 1.14 Å", "move_over_0.5_Å": "1 Zn, 3 O and 1 In", "bonds_broken": "2 In–O and 1 Zn–O", "bonds_made": "1 In–O and 1 Zn–O"}, "saddle": {"its_unstable_mode_moves_most": "H", "hydrogen": [{"nearest_O_Å": 1.206, "next_O_Å": 1.26, "between_those_O_Å": 2.43, "nearest_O's_metals": "Ga at 1.90 Å (5 O), In at 2.21 Å (5 O)", "Bader_charge_e": 0.63}], "atoms_within_3.5_Å_of_the_moving_H_xyz": "H 0.00 0.00 0.00; O -0.69 -0.69 0.71; O 0.83 0.37 -0.86; Zn 1.66 -1.12 1.51; In -0.57 -2.43 -0.64; Zn 0.12 1.27 -2.44; Ga -2.26 -0.18 1.65; Ga 2.63 0.64 -0.73; O -1.79 1.15 -2.17; O -0.98 2.94 0.11; Ga -2.33 1.98 -0.67; O 1.05 -2.83 0.91; O -1.32 1.22 2.73; O 3.26 -0.17 0.84; O -2.35 -1.82 -1.64; O -3.32 0.80 0.44", "imaginary_wavenumber_cm⁻¹": 970}, "end": {"hydrogen_is": "a hydroxyl", "hydrogen": [{"nearest_O_Å": 0.968, "next_O_Å": 2.36, "between_those_O_Å": 2.89, "nearest_O's_metals": "Ga at 1.87 Å (5 O), In at 2.24 Å (5 O)", "Bader_charge_e": 0.58}]}, "end_over_the_start_eV": {"r²SCAN": 0.05, "HSE06": 0.12, "DD-PBE0": 0.13, "HISS": 0.15, "HSE06, relaxed": 0.11}, "barrier_eV": {"r²SCAN": 0.29, "HSE06": 0.31, "DD-PBE0": 0.33, "HISS": 0.38, "HSE06, relaxed": 0.31}, "barrier's_range_across_methods": {"eV": 0.1, "percent_of_their_mean": 30}, "zero-point_change_eV": -0.14, "other_saddles_that_slow_it": [{"over_r²SCAN's_highest_eV": {"r²SCAN": -0.08, "HSE06": -0.04, "DD-PBE0": -0.04, "HISS": -0.07}, "imaginary_wavenumber_cm⁻¹": 74, "zero-point_change_eV": -0.02, "prefactor_THz": {"100 °C": 25.0, "250 °C": 22.0, "400 °C": 21.0}}], "rates": {"100 °C": {"prefactor_THz": 340.0, "log10_of_the_rate_per_second": {"r²SCAN": 10.3, "HSE06": 9.6, "DD-PBE0": 9.5, "HISS": 9.0, "HSE06, relaxed": 9.7}, "range_in_decades": 1.3, "H's_rate_over_D's": 2.0}, "250 °C": {"prefactor_THz": 110.0, "log10_of_the_rate_per_second": {"r²SCAN": 11.0, "HSE06": 10.6, "DD-PBE0": 10.4, "HISS": 10.1, "HSE06, relaxed": 10.6}, "range_in_decades": 0.9, "H's_rate_over_D's": 1.8}, "400 °C": {"prefactor_THz": 63.0, "log10_of_the_rate_per_second": {"r²SCAN": 11.4, "HSE06": 11.1, "DD-PBE0": 11.0, "HISS": 10.7, "HSE06, relaxed": 11.1}, "range_in_decades": 0.7, "H's_rate_over_D's": 1.7}}, "notes": ["Its rates, and H's over D's (in r²SCAN), count the other saddle given too, while the barrier and the prefactor beside them are those of r²SCAN's highest alone. A height over it is from single points at both saddles, as the search left them, with spin tested only at a narrow gap. Relaxed HSE06 takes HSE06's."]}, {"hop": "the proton moves to another O", "saddles_on_the_way": 2, "H_moves_Å": [3.51], "film's_change": {"furthest_move": "O by 0.77 Å", "move_over_0.5_Å": "4 O, 1 In and 2 Zn", "bonds_broken": "1 In–O and 3 Zn–O", "bonds_made": "1 In–O and 2 Zn–O"}, "saddle": {"its_unstable_mode_moves_most": "H", "hydrogen": [{"nearest_O_Å": 1.229, "next_O_Å": 1.24, "between_those_O_Å": 2.45, "nearest_O's_metals": "Zn at 2.04 Å (4 O), Zn at 2.06 Å (4 O), In at 2.20 Å (5 O)", "Bader_charge_e": 0.61}], "atoms_within_3.5_Å_of_the_moving_H_xyz": "H 0.00 0.00 0.00; O -0.17 -1.17 -0.35; O 0.02 1.08 0.60; In -1.66 -1.33 1.26; Ga 1.71 1.69 0.97; Zn 1.77 -1.77 -0.69; Zn -0.82 2.38 -0.63; Zn -1.32 -1.82 -1.90; O 2.66 1.21 -0.54; O -0.05 1.88 -2.31; O 0.04 -1.73 2.70; Zn 0.22 0.17 3.20; O 2.88 -1.64 0.86; O -3.38 -0.57 0.27; O -1.81 0.11 2.94; O -2.19 -0.13 -2.68; O 2.15 -1.10 -2.51", "imaginary_wavenumber_cm⁻¹": 942}, "end": {"hydrogen_is": "a hydroxyl", "hydrogen": [{"nearest_O_Å": 0.976, "next_O_Å": 2.26, "between_those_O_Å": 3.0, "nearest_O's_metals": "Zn at 2.07 Å (4 O), Zn at 2.16 Å (4 O), In at 2.29 Å (5 O)", "Bader_charge_e": 0.59}]}, "end_over_the_start_eV": {"r²SCAN": 0.43, "HSE06": 0.4, "DD-PBE0": 0.39, "HISS": 0.28, "HSE06, relaxed": 0.39}, "barrier_eV": {"r²SCAN": 0.67, "HSE06": 0.66, "DD-PBE0": 0.67, "HISS": 0.63, "HSE06, relaxed": 0.66}, "barrier's_range_across_methods": {"eV": 0.05, "percent_of_their_mean": 7}, "zero-point_change_eV": -0.09, "rates": {"100 °C": {"prefactor_THz": 160.0, "log10_of_the_rate_per_second": {"r²SCAN": 5.1, "HSE06": 5.2, "DD-PBE0": 5.2, "HISS": 5.7, "HSE06, relaxed": 5.2}, "range_in_decades": 0.6, "H's_rate_over_D's": 5.1}, "250 °C": {"prefactor_THz": 51.0, "log10_of_the_rate_per_second": {"r²SCAN": 7.2, "HSE06": 7.3, "DD-PBE0": 7.3, "HISS": 7.7, "HSE06, relaxed": 7.3}, "range_in_decades": 0.5, "H's_rate_over_D's": 3.2}, "400 °C": {"prefactor_THz": 28.0, "log10_of_the_rate_per_second": {"r²SCAN": 8.4, "HSE06": 8.5, "DD-PBE0": 8.5, "HISS": 8.8, "HSE06, relaxed": 8.5}, "range_in_decades": 0.4, "H's_rate_over_D's": 2.5}}}, {"hop": "the proton moves to another O", "saddles_on_the_way": 1, "H_moves_Å": [2.08], "film's_change": {"furthest_move": "O by 0.59 Å", "move_over_0.5_Å": "1 O", "bonds_made": "1 Zn–O"}, "saddle": {"its_unstable_mode_moves_most": "H", "hydrogen": [{"nearest_O_Å": 1.267, "next_O_Å": 1.27, "between_those_O_Å": 2.52, "nearest_O's_metals": "Ga at 1.83 Å (4 O), Zn at 1.99 Å (4 O)", "Bader_charge_e": 0.62}], "atoms_within_3.5_Å_of_the_moving_H_xyz": "H 0.00 0.00 0.00; O 0.03 -0.54 -1.15; O 0.26 0.38 1.18; Ga 1.84 -0.72 -1.34; O -1.95 1.56 -0.51; Zn 0.45 -2.44 0.75; Zn 2.26 0.32 1.29; O 2.47 0.91 -0.72; Ga -0.58 -0.39 2.65; O 2.34 -1.66 0.19; Zn -0.72 -0.10 -2.93; O -1.69 -2.54 0.51; O -2.36 -0.22 2.17; O 0.40 -1.98 2.68; O 0.52 3.29 0.53; In -2.34 1.95 1.49; Ga 2.08 2.71 -0.36", "imaginary_wavenumber_cm⁻¹": 1307}, "end": {"hydrogen_is": "a hydroxyl", "hydrogen": [{"nearest_O_Å": 0.974, "next_O_Å": 2.26, "between_those_O_Å": 3.16, "nearest_O's_metals": "Ga at 1.90 Å (4 O), Zn at 2.12 Å (5 O), In at 2.48 Å (6 O)", "Bader_charge_e": 0.6}]}, "end_over_the_start_eV": {"r²SCAN": 0.26, "HSE06": 0.31, "DD-PBE0": 0.32, "HISS": 0.4, "HSE06, relaxed": 0.3}, "barrier_eV": {"r²SCAN": 1.04, "HSE06": 1.1, "DD-PBE0": 1.12, "HISS": 1.28, "HSE06, relaxed": 1.1}, "barrier's_range_across_methods": {"eV": 0.24, "percent_of_their_mean": 21}, "zero-point_change_eV": -0.16, "rates": {"100 °C": {"prefactor_THz": 5500.0, "log10_of_the_rate_per_second": {"r²SCAN": 1.7, "HSE06": 0.9, "DD-PBE0": 0.6, "HISS": -1.6, "HSE06, relaxed": 0.9}, "range_in_decades": 3.3, "H's_rate_over_D's": 9.0}, "250 °C": {"prefactor_THz": 730.0, "log10_of_the_rate_per_second": {"r²SCAN": 4.8, "HSE06": 4.3, "DD-PBE0": 4.1, "HISS": 2.5, "HSE06, relaxed": 4.3}, "range_in_decades": 2.3, "H's_rate_over_D's": 3.9}, "400 °C": {"prefactor_THz": 300.0, "log10_of_the_rate_per_second": {"r²SCAN": 6.7, "HSE06": 6.3, "DD-PBE0": 6.1, "HISS": 4.9, "HSE06, relaxed": 6.2}, "range_in_decades": 1.8, "H's_rate_over_D's": 2.8}}}]}, {"charge": "−1", "start": {"hydrogen_is": "H on metal", "hydrogen": [{"nearest_O_Å": 2.373, "its_metals": "Zn at 1.60 Å (3 O), Ga at 1.77 Å (4 O)", "Bader_charge_e": -0.46}]}, "search": "22 relaxations at neighbouring places, 11 NEBs and 19 saddles", "ionising": "It can give electrons to the conduction band, as it becomes a hydroxyl. In r²SCAN the lowest such way found has its top 1.17 eV over the start. That is only an upper bound, and has no rate, since the band lies well over its true edge at this k-point. That way is lower than any hop that was found at this charge, so in r²SCAN it would probably ionise first.", "hops": [{"hop": "H moves among the metals", "saddles_on_the_way": 1, "H_moves_Å": [3.02], "film's_change": {"furthest_move": "O by 0.89 Å", "move_over_0.5_Å": "1 O", "bonds_broken": "1 Zn–O", "bonds_made": "1 Zn–O"}, "saddle": {"its_unstable_mode_moves_most": "H", "hydrogen": [{"nearest_O_Å": 2.386, "its_metals": "Ga at 1.65 Å (4 O)", "Bader_charge_e": -0.41}], "atoms_within_3.5_Å_of_the_moving_H_xyz": "H 0.00 0.00 0.00; Ga 1.24 -0.63 -0.88; O -0.21 -1.65 -1.71; O 2.19 1.07 -0.32; Zn 0.28 -2.20 1.24; O 0.29 1.11 2.35; O 2.10 -1.45 0.63; Zn 2.03 0.48 1.67; O -2.11 1.72 -0.05; Zn -0.96 -0.14 -2.67; O -1.88 -2.37 1.01; Ga -0.74 -0.06 3.23; Ga 1.90 2.88 0.05", "imaginary_wavenumber_cm⁻¹": 340}, "end": {"hydrogen_is": "H on metal", "hydrogen": [{"nearest_O_Å": 2.379, "its_metals": "Zn at 1.59 Å (3 O), Ga at 2.19 Å (4 O)", "Bader_charge_e": -0.4}]}, "end_over_the_start_eV": {"r²SCAN": 0.78, "HSE06": 0.79, "DD-PBE0": 0.79, "HISS": 0.84}, "barrier_eV": {"r²SCAN": 1.33, "HSE06": 1.39, "DD-PBE0": 1.41, "HISS": 1.57, "HSE06, relaxed": 1.4}, "barrier's_range_across_methods": {"eV": 0.25, "percent_of_their_mean": 17}, "zero-point_change_eV": -0.09, "rates": {"100 °C": {"prefactor_THz": 970.0, "log10_of_the_rate_per_second": {"r²SCAN": -3.0, "HSE06": -3.8, "DD-PBE0": -4.1, "HISS": -6.3, "HSE06, relaxed": -3.9}, "range_in_decades": 3.3, "H's_rate_over_D's": 1.6}, "250 °C": {"prefactor_THz": 630.0, "log10_of_the_rate_per_second": {"r²SCAN": 2.0, "HSE06": 1.4, "DD-PBE0": 1.2, "HISS": -0.4, "HSE06, relaxed": 1.4}, "range_in_decades": 2.4, "H's_rate_over_D's": 1.5}, "400 °C": {"prefactor_THz": 520.0, "log10_of_the_rate_per_second": {"r²SCAN": 4.8, "HSE06": 4.3, "DD-PBE0": 4.1, "HISS": 2.9, "HSE06, relaxed": 4.3}, "range_in_decades": 1.8, "H's_rate_over_D's": 1.4}}, "notes": ["At the end, relaxing in HSE06 led to another structure, with a move of 0.7 Å, so that has no value."]}, {"hop": "H moves among the metals", "saddles_on_the_way": 1, "H_moves_Å": [3.0], "film's_change": {"furthest_move": "Zn by 1.07 Å", "move_over_0.5_Å": "2 Zn, 1 O and 1 In", "bonds_broken": "1 In–O and 3 Zn–O", "bonds_made": "1 Zn–O"}, "saddle": {"its_unstable_mode_moves_most": "Zn", "hydrogen": [{"nearest_O_Å": 2.4, "its_metals": "Zn at 1.67 Å (3 O), In at 2.16 Å (4 O)", "Bader_charge_e": -0.39}], "atoms_within_3.5_Å_of_the_moving_H_xyz": "H 0.00 0.00 0.00; Zn -1.03 1.16 0.62; In 1.32 1.33 -1.07; O -0.64 1.84 -1.40; O 2.25 0.72 0.74; O -0.33 0.60 2.49; Zn 1.33 -2.40 0.47; O -0.64 -2.61 0.80; O 1.71 -1.78 -1.37; Ga 1.42 1.07 2.35; O -2.58 -0.86 -1.52; Zn -1.87 -2.67 -0.78; In -1.66 0.79 -2.82; O -2.86 1.49 0.99", "imaginary_wavenumber_cm⁻¹": 44}, "end": {"hydrogen_is": "H on metal", "hydrogen": [{"nearest_O_Å": 2.322, "its_metals": "Zn at 1.69 Å (3 O), Zn at 1.75 Å (3 O)", "Bader_charge_e": -0.41}]}, "end_over_the_start_eV": {"r²SCAN": 1.27, "HSE06": 1.25, "DD-PBE0": 1.26, "HISS": 1.29, "HSE06, relaxed": 1.24}, "barrier_eV": {"r²SCAN": 1.43, "HSE06": 1.5, "DD-PBE0": 1.51, "HISS": 1.68}, "barrier's_range_across_methods": {"eV": 0.25, "percent_of_their_mean": 16}, "zero-point_change_eV": -0.08, "rates": {"100 °C": {"prefactor_THz": 340.0, "log10_of_the_rate_per_second": {"r²SCAN": -4.8, "HSE06": -5.7, "DD-PBE0": -5.9, "HISS": -8.2}, "range_in_decades": 3.4, "H's_rate_over_D's": 1.4}, "250 °C": {"prefactor_THz": 230.0, "log10_of_the_rate_per_second": {"r²SCAN": 0.6, "HSE06": -0.1, "DD-PBE0": -0.2, "HISS": -1.8}, "range_in_decades": 2.4, "H's_rate_over_D's": 1.2}, "400 °C": {"prefactor_THz": 190.0, "log10_of_the_rate_per_second": {"r²SCAN": 3.6, "HSE06": 3.1, "DD-PBE0": 3.0, "HISS": 1.7}, "range_in_decades": 1.9, "H's_rate_over_D's": 1.1}}, "notes": ["At the saddle, a run in relaxed HSE06 failed."]}]}], "note_on_the_runs": "A run of rough relaxations has up to four, with the time of all and the steps of the longest.", "run_times": ["rough r²SCAN relaxations of a search, in our DFT code, 10 runs (162 atoms): 140 to 567 s each on 8 vCPUs (AMD EPYC, Intel Xeon).", "rough r²SCAN bands, with their saddles and descents, in our DFT code, 43 runs (162 atoms): 203 to 1,467 s each on 8 vCPUs (AMD EPYC, Intel Xeon).", "a rough r²SCAN saddle and its descents, in our DFT code (162 atoms): 248 s on 4 vCPUs (AMD EPYC).", "r²SCAN saddle search and single point, in our DFT code, 6 runs (162 atoms): 178 to 430 s each on 8 vCPUs (AMD EPYC, AMD EPYC 9755, Intel Xeon).", "single points in HSE06, DD-PBE0, HISS, with the search for lower states, in our DFT code, 2 runs (162 atoms): 38 to 73 s each on one H100.", "HSE06 saddle search and single point, in our DFT code (162 atoms): 34 s on one H100.", "r²SCAN relaxation and single point, in our DFT code, 5 runs (162 atoms): 142 to 318 s each on 8 vCPUs (AMD EPYC, AMD EPYC 9755, Intel Xeon).", "HSE06 relaxation and single point, in our DFT code (162 atoms): 22 s on one H100.", "the whole cell's rough r²SCAN force constants, by finite differences, in our DFT code, 5 runs (162 atoms): 155 to 225 s each on one H200.", "the whole cell's rough r²SCAN force constants, by finite differences, in our DFT code, 3 runs (162 atoms): 170 to 178 s each on one H100.", "single points in HSE06, DD-PBE0, HISS, with the search for lower states, in our DFT code, 8 runs (162 atoms): 35 to 54 s each on one H200.", "HSE06 saddle search and single point, in our DFT code, 3 runs (162 atoms): 26 to 28 s each on one H200.", "HSE06 relaxation and single point, in our DFT code, 4 runs (162 atoms): 20 to 29 s each on one H200.", "single points in r²SCAN, HSE06, DD-PBE0, HISS, with the search for lower states, in our DFT code, 2 runs (162 atoms): 42 to 52 s each on one H100."]}